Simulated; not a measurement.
{"formula": "SrWO4", "space_group": "I4_1/a", "property": "vacancy", "of": {"defect": "Sr vacancy", "charge": 0}, "method": {"name": "r²SCAN supercell, relaxed in a fixed cell", "program": "dft", "known_error": "In 25 pure metals the vacancy's energy was 0.3 eV from the measured one on average and up to 1.1 eV off, and five vacancies other than O's in compounds with a gap were 0.2 to 1.1 eV too low; no alloy or metallic compound was checked, and of magnetic compounds only two oxides, whose O vacancies were 0.3 and 0.9 eV too high."}, "notes": ["It is in a supercell of 60 atoms that repeats every 10.5 Å.", "In the compound the chemical potential of Sr is at most its element's, and wherever it is lower, the vacancy costs less by as much.", "Only the neutral defect was calculated, though in a crystal with a gap a charged one may cost less.", "The values leave out spin–orbit coupling.", "The remaining notes are on the crystal's structure and ground state.", "In a wide-gap oxide of Ti, V, Nb, Ta, Mo or W, the gap in r²SCAN is typically 0 to 15% below the measured edge of absorption, by our tests."], "caution": "Some of these results are doubtful; see the notes after them.", "structure": {"origin_choice": 2, "cell": {"a": 5.431, "c": 11.93}, "sites": [["Sr", "4a", 0, 0.25, 0.125], ["W", "4b", 0, 0.25, 0.625], ["O", "16f", 0.1411, 0.015, 0.7076]], "relaxed_in": "r²SCAN", "starting_structure": "a calculated one from the Materials Project"}, "values": {"formation_energy_with_its_atom_put_in_its_element_eV": 11.91, "element_as": "fcc Sr (space group Fm-3m, ferromagnetic in r²SCAN, unlike the real metal; the moments lower that metal by about 8 meV per Sr atom)", "change_of_net_moment_muB": 0.0}, "ground_state": {"method": "r²SCAN", "program": "dft", "energy_above_hull_meV_per_atom": 0, "magnetic_order": "none"}, "notes_on_the_results": {"notes": ["With no atom moved, it would take 12.82 eV in a run without spin, and perhaps far less with spin.", "Relaxing moves the nearest atoms: 8 O by between 0.05 Å inwards and 0.18 Å outwards. That counts only the distance from the site, and the whole move is up to 1.14 Å. The distances that shorten by 0.4 Å or more, to under 3.6 Å, are 1 O–W from 3.07 to 2.19 Å, 1 W–W from 4.03 to 3.57 Å, 1 O–O from 2.90 to 1.46 Å, 2 O–W from 3.07 to 2.62 Å, 1 O–Sr from 3.89 to 3.41 Å, 1 O–W from 4.21 to 3.02 Å and 3 more, which may include new bonds.", "The crystal's gap in r²SCAN is 4.97 eV, and the vacancy leaves 2.0 empty states in it, about 3.1 eV above the valence band, and 4.0 empty states in it, about 4.1 eV above the valence band, and 2.0 empty states in it, about 4.4 eV above the valence band. Further empty levels lie down to about 0.1 eV under the conduction band.", "One Sr lies 6.8 Å away, about as far as the supercell reaches, yet its bond to one O, which is 4.6 Å from the defect, goes from 2.58 to 2.79 Å. So the distortion may be that of the defect and its copies together, and a lone one's may differ. A learned potential (PET-OMat) gave DFT its first guess. It also pushed the atoms around this vacancy to look for other minima, and the lowest that it reached in that way led DFT to the same energy as another starting structure. Four further starting structures for DFT had a new bond between two of the vacancy's anions. One of those gave the lowest form. Also relaxed: the same site from its first guess, 0.31 eV higher (its largest move is O's 0.21 Å); the same site from a starting structure with bonded anions, 0.35 eV higher (its largest move is O's 1.15 Å and its shortest new contact is O–O at 1.45 Å); the same site from a starting structure with bonded anions, 1.11 eV higher (its largest move is O's 2.83 Å, its shortest new contact is O–O at 1.46 Å and its highest filled level lies about 0.7 eV above the valence band)."]}, "run_times": {"this_property": ["The learned potential PET-OMat, relaxations of a supercell with a vacancy (59 atoms, 1 defect position): 2.4 min on 16 vCPUs (AMD EPYC).", "r²SCAN relaxation in a fixed cell, 9 runs (2×2×2 k-mesh): from 22 s (59 atoms, 6 steps) to 1.8 min (59 atoms, 18 steps) on 16 vCPUs (AMD EPYC), summing to 7.1 min.", "r²SCAN single point, 13 runs (59 atoms): from 20 s to 50 s (both of those: 2×2×2 k-mesh, spin-polarised) on 16 vCPUs (AMD EPYC), summing to 6.4 min.", "r²SCAN single point, 3 runs: from 4 s (12 atoms, 135 k-points) to 28 s (59 atoms, 2×2×2 k-mesh) on 4 vCPUs, summing to 42 s.", "Together these used 4.3 vCPU-hours.", "Its runs, timed or not, include those on the perfect crystal, but not any shared ones behind its element's energy."]}}